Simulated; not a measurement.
{"title": "W dissolved in Rh", "series": ["Guests in Rh, on the host's site", "W in elemental metals, on the host's site"], "method": "Plane-wave PAW DFT in our DFT code, in a neutral periodic cell of the ideal crystal, of fixed size, at 0 K, with no zero-point energy or spin–orbit coupling. The learned potential PET-OMat-S 1.0 proposed starting structures, and gives none of the values. r²SCAN relaxed them with quicker settings: a 2×2×2 k-mesh, a smearing of 0.2 eV, coarser grids, larger cores for a host's late metals, and plane waves that fade out around 390 eV. r²SCAN's energies are single points at those structures, on a 6×6×6 mesh (interpolated from a coarser one) with that cutoff at 450 eV and a search for lower electronic and magnetic states, and are extrapolated from a smearing of 0.1 eV to none. PBEsol, RPBE and optB86b-vdW gave single points on the coarse mesh, with spin only where r²SCAN has moments and with those structures stretched to each one's own lattice, and take r²SCAN's correction for the mesh.", "definitions": "A solution energy is that of putting one guest atom in the crystal, and is positive where that costs energy. The guest comes from body-centred cubic W. A removed host atom joins the host. A relaxation volume is by how much the defect would swell a free crystal, from the cell's pressure. The strain energy is roughly what that swelling would take off the solution energy, and hasn't been taken off. A route's highest saddle includes the making of any vacancy, and so is its activation energy in equilibrium, along its easiest direction. Routes and sites that aren't listed aren't compared, and may be lower.", "known_errors": "These solution energies haven't been checked against measurements. In metals, solutes' activation energies by vacancies were on average 6% off the measured ones, and their differences 74%. That misses our mark for the differences. In tests, a final mesh 1.6 times as dense moved 9 solution energies by 0.03 eV on average (0.9% of their size, and 0.06 eV at most). Cells of twice the size moved 15 solution energies by 0.05 eV on average (1.4% of their size, and 0.19 eV at most). VASP in our DFT code's place moved 9 solution energies by 0.01 eV on average (0.3% of their size, and 0.03 eV at most).", "host": {"name": "Rh", "structure": "face-centred cubic", "space_group": "Fm-3m (225)", "r²SCAN lattice constants, Å": [3.801, 3.801, 3.801], "r²SCAN bulk modulus, GPa": 280, "supercell": "108 sites, at least 11.4 Å from their images"}, "sites": {"on the Rh site": {"solution energy, eV": {"r²SCAN": -1.12, "PBEsol": -1.1, "RPBE": -1.07, "optB86b-vdW": -1.11}, "agreement": "r²SCAN, PBEsol, RPBE and optB86b-vdW put it from -1.12 to -1.07 eV, a spread of 4% of r²SCAN's value.", "in r²SCAN": {"guest's nearest atoms' distances, Å": {"Rh": [2.67, 2.67, 2.67, 2.67, 2.67, 2.67, 2.67, 2.67, 2.67, 2.67, 2.67, 2.67]}, "guest's Bader charge, e": 1.19, "guest's Bader volume, Å³": 12.5, "guest's moment, μB": 0.0, "relaxation volume, Å³": 1.9, "those distances in the perfect crystal, Å": {"Rh": [2.69, 2.69, 2.69, 2.69, 2.69, 2.69, 2.69, 2.69, 2.69, 2.69, 2.69, 2.69]}, "guest's distance from the site, Å": 0.0, "largest move of a host atom, Å": 0.03, "strain energy of the fixed cell, eV": 0.0, "atoms around the guest (x y z from it, Å)": "Rh -1.89 0.00 1.89; Rh 1.89 0.00 1.89; Rh 0.00 1.89 1.89; Rh 0.00 -1.89 1.89; Rh -1.89 1.89 0.00; Rh -1.89 -1.89 0.00; Rh 1.89 -1.89 0.00; Rh 1.89 1.89 0.00; Rh -1.89 0.00 -1.89; Rh 0.00 1.89 -1.89; Rh 0.00 -1.89 -1.89; Rh 1.89 0.00 -1.89"}}}, "compared": {"each route's highest saddle over the guest on its lowest site, eV": {"by vacancies": {"r²SCAN": 4.18, "PBEsol": 4.5, "RPBE": 3.89, "optB86b-vdW": 4.29}}}, "run_times": ["r²SCAN relaxation of the perfect supercell, in our DFT code (108 atoms): 53 s on 16 vCPUs (AMD EPYC).", "r²SCAN single points at the full cutoff, on the fine mesh with a search for lower electronic states, and on the coarse mesh, in our DFT code, 2 runs (108 atoms): 690 to 1,321 s each on 16 vCPUs (AMD EPYC).", "single points in PBEsol, RPBE, optB86b-vdW, in our DFT code, 2 runs (108 atoms): 174 to 271 s each on 8 vCPUs (AMD EPYC).", "relaxations of a reference crystal or molecule in each functional, in our DFT code, 4 runs (1 atoms): 5 to 12 s each on 8 vCPUs (AMD EPYC).", "a search for single sites' forms with the learned potential PET-OMat-S 1.0, which only proposes structures (108 atoms): 66 s on 4 vCPUs (AMD EPYC).", "r²SCAN relaxations of one site, in our DFT code (108 atoms): 223 s on 8 vCPUs (AMD EPYC)."]}